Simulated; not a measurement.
{"formula": "Ru", "space_group": "P6_3/mmc", "property": "the elastic constants, and the bulk, shear and Young's moduli", "method": {"name": "small strains, starting from the crystal as relaxed in BEEF-vdW", "program": "VASP 6.6.1", "run_in": "BEEF-vdW", "as_run": ["VASP strained the relaxed crystal, in BEEF-vdW."], "in_general": "The cell is strained slightly along each independent direction, its atoms are relaxed, and the elastic constants are read from the stresses, in the ground state's own method and magnetic order. The moduli are Hill's means for a dense polycrystal at 0 K. They say how a perfect crystal gives at first, and nothing of when it yields or breaks. Our DFT code, VASP or ABINIT gives the forces and stresses, and our own scripts fit the constants to them. Outside our DFT code they also relax the atoms, and they correct VASP's stress for its cutoff."}, "notes": ["VASP strained the relaxed crystal, in BEEF-vdW."], "values": {"bulk_modulus_in_GPa": 296, "shear_modulus_in_GPa": 188, "Young's_modulus_in_GPa": 466}, "structure": {"cell": {"a": 2.73, "c": 4.309}, "sites": [["Ru", "2c", "1/3", "2/3", 0.25]], "relaxed_in": "BEEF-vdW", "starting_structure": "a measured one from the Crystallography Open Database"}, "notes_on_the_results": {"notes": ["Elastic constants in GPa (atoms relaxed under strains of about 2%, x along a and y in the plane of a and b): C₁₁ = 542, C₁₂ = 171, C₁₃ = 157, C₃₃ = 611, C₄₄ = 177.", "A polycrystal, by Hill's mean: bulk modulus 296 GPa, shear modulus 188 GPa, Young's modulus 466 GPa, Poisson's ratio 0.24."]}, "run_times": {"this_calculation": ["The learned potential PET-OMat, finite-difference Hessian to precondition DFT's relaxation, 4 runs (2 atoms): 1 to 11 s each on 4 vCPUs (AMD EPYC), summing to 24 s.", "VASP, BEEF-vdW relaxation in a fixed cell for the elastic constants, 4 runs (2 atoms, 17,100 k-points): from 61 s (1 step) to 12 min (2 steps) on 16 vCPUs, summing to 23 min.", "Together these used 6.1 vCPU-hours."]}}